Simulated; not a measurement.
{"formula": "C12H15N5O3", "space_group": "P-1", "property": "orbital make-up of the electronic states", "method": {"name": "r²SCAN+rVV10, with Löwdin's projections of the states", "program": "our DFT code", "known_error": "In our tests on 61 crystals, our DFT code and VASP agreed within 0.05 eV on a centre and 1 point on a share nine times in ten, but another choice of orbitals often changes a share by 10 to 60% of itself, and typically moves a centre by 0.1 eV, or by 0.3 for an early metal's d and 0.7 for a metal's p."}, "notes": ["Our DFT code projects the states on free atoms' orbitals, made orthogonal by Löwdin's method, and our own script averages over energy, so counts and shares are approximate.", "A shell's centre is the mean energy of the middle 80% of its filled states, over all its element's atoms, and its marks are the means around their 10% and 90% points. Its count includes its share of the bonds, so a formally empty shell has one too.", "Energies are from the valence-band top, and states are counted down to −12 eV. A shell may have gaps between its marks, so its centre is a mean and needn't be a level. Weight in a distant band can pull a mark far out, and the centre too.", "The shares of the highest filled and the lowest empty state are means over any states that are degenerate with them. Those within 0.3 eV can differ, since a flatter band nearby can outweigh that state.", "The rest of the states lies in shells that aren't named, such as most elements' outer s, or in no orbital, as between the atoms.", "The remaining notes are on the crystal's structure and ground state.", "In a crystal of molecules, the gap in r²SCAN+rVV10 was typically 35 to 45% narrower than by G₀W₀ in our tests."], "caution": "Some of these results are doubtful; see the notes after them.", "structure": {"cell": {"a": 7.874, "b": 9.302, "c": 9.558, "alpha": 69.62, "beta": 70.52, "gamma": 81.28}, "sites": [["C", "2i", 0.0107, 0.2993, 0.4034], ["C", "2i", 0.0628, 0.6751, 0.0379], ["C", "2i", 0.1748, 0.8648, 0.1088], ["C", "2i", 0.1864, 0.9066, 0.8358], ["C", "2i", 0.2575, 0.0106, 0.0547], ["C", "2i", 0.2975, 0.0685, 0.1621], ["C", "2i", 0.3051, 0.0961, 0.8947], ["C", "2i", 0.2956, 0.5889, 0.5059], ["C", "2i", 0.3299, 0.1275, 0.6222], ["C", "2i", 0.3813, 0.2162, 0.0875], ["C", "2i", 0.4207, 0.2878, 0.9268], ["C", "2i", 0.4295, 0.2823, 0.1806], ["H", "2i", -0.0039, 0.6408, 0.1631], ["H", "2i", 0.0353, 0.3813, 0.2858], ["H", "2i", -0.0329, 0.6882, 0.974], ["H", "2i", 0.0538, 0.3436, 0.4768], ["H", "2i", 0.0821, 0.1907, 0.3978], ["H", "2i", 0.1679, 0.5893, 0.0093], ["H", "2i", 0.2055, 0.8148, 0.419], ["H", "2i", 0.2216, 0.7688, 0.598], ["H", "2i", 0.2473, 0.5435, 0.436], ["H", "2i", 0.2779, 0.0735, 0.5618], ["H", "2i", 0.2793, 0.2458, 0.6029], ["H", "2i", 0.2873, 0.5042, 0.6204], ["H", "2i", 0.4337, 0.6226, 0.4427], ["H", "2i", 0.4766, 0.124, 0.5806], ["H", "2i", 0.4855, 0.3974, 0.8725], ["O", "2i", 0.1312, 0.7778, 0.2442], ["O", "2i", 0.1497, 0.8614, 0.7437], ["O", "2i", 0.2675, 0.0016, 0.3058], ["N", "2i", 0.1428, 0.8223, 0.9927], ["N", "2i", 0.1843, 0.7269, 0.5266], ["N", "2i", 0.2704, 0.0418, 0.7898], ["N", "2i", 0.3844, 0.2313, 0.8303], ["N", "2i", 0.4699, 0.336, 0.2574]], "relaxed_in": "r²SCAN+rVV10", "starting_structure": "a measured one from the Crystallography Open Database"}, "values": {"filled_shells": {"C 2p": {"electrons_per_atom": 2.6, "centre_eV": -5.43, "lower_mark_eV": -9.2, "upper_mark_eV": -2.1}, "H 1s": {"electrons_per_atom": 0.6, "centre_eV": -5.55, "lower_mark_eV": -10.3, "upper_mark_eV": -3.4}, "O 2p": {"electrons_per_atom": 4.7, "centre_eV": -3.09, "lower_mark_eV": -6.7, "upper_mark_eV": -0.3}, "N 2p": {"electrons_per_atom": 3.4, "centre_eV": -4.76, "lower_mark_eV": -9.7, "upper_mark_eV": -0.9}}, "shares_within_0.3_eV_of_the_valence_band_top_percent": {"O 2p": 54, "C 2p": 23, "N 2p": 18, "H 1s": 1, "the rest": 3}, "shares_within_0.3_eV_of_the_conduction_band_bottom_percent": {"C 2p": 71, "N 2p": 16, "O 2p": 8, "H 1s": 2, "the rest": 4}, "shares_of_the_highest_filled_state_percent": {"C 2p": 35, "N 2p": 33, "O 2p": 30, "H 1s": 1, "the rest": 1}, "shares_of_the_lowest_empty_state_percent": {"C 2p": 68, "N 2p": 15, "O 2p": 11, "H 1s": 2, "the rest": 3}}, "ground_state": {"method": "r²SCAN+rVV10", "program": "our DFT code", "energy_above_hull_meV_per_atom": 178, "magnetic_order": "none"}, "notes_on_the_results": {"notes": ["What a shell has below the lowest energy that is counted, as in the 2s bands of N, O and F, is left out, so its count can be short. That limit may run through a band here, so the marks and centres of H 1s may depend on it."]}, "run_times": {"this_property": ["Our DFT code, r²SCAN+rVV10 single point with density of states (70 atoms, 36 k-points, 392-point k-mesh for the density of states): 6.6 min on 16 vCPUs (Intel Xeon)."]}}